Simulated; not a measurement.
{"step": "As–H + H′₂ → As–H′ + HH′", "site": "a dangling bond on As, backed by one Al, one Ga and one In", "place": "1.1 Å into the In₀.₅Ga₀.₅As from interface 1, the upper As-terminated (001) face of In₀.₅Ga₀.₅As under Al₂O₃", "stack": "Al₂O₃ on As-terminated In₀.₅Ga₀.₅As(001)", "series": ["a molecule that takes the H off one passivated site (at H106, a dangling bond on As, backed by one Al, one Ga and one In) in a stack of Al₂O₃ on As-terminated In₀.₅Ga₀.₅As(001), by the molecule", "the step X–H + H′₂ → X–H′ + HH′ (X is the site's own atom), at the dangling bonds in a stack of Al₂O₃ on As-terminated In₀.₅Ga₀.₅As(001)"], "model": "The clean cell has 247 atoms and is 11.8 × 11.7 Å in the plane. It repeats 20 Å of In₀.₅Ga₀.₅As and 12 Å of amorphous Al₂O₃, with no vacuum. The cell is a periodic stack of 20 Å of In₀.₅Ga₀.₅As(001), at its own r²SCAN lattice in the plane, and 12 Å of amorphous Al₂O₃, of about 3.2 g/cm³. The alloy is ordered, with In and Ga in alternate planes that are normal to the interface. The channel's two faces have 13 As–Al and 4 As–H bonds, and 4 As–As between their own atoms. The film has just enough oxygen to close every shell. The learned potentials NEP89 and PET-MAD melted the film and cooled it over about 110 ps, with restraints that kept the faces' chosen bonds, the layers and a small dipole, and kept it from crystallising. It was chosen from several such quenches for a clean gap and a weak field in the channel, in r²SCAN. r²SCAN made and undid 12 defects in it, to let it settle, and relaxed its atoms and its period. A real interface has many local structures, and this is only one model. Its faces' As was allowed to bond to the film's metal but not to O, which sets a large dipole. Seven As atoms there are threefold. In HSE06 the film's bands, and probably its defects' levels with them, lie 1.7 eV lower against the channel than on a cation-terminated (001) face, and the barrier for electrons is 1.1 eV in place of 2.8. Measured barriers are nearer the latter.", "method": "Plane-wave PAW DFT in our DFT code, with waves that fade out about a cutoff of 510 eV and end at 561, the one k-point (¼, ¼, ¼) and 0.01 eV of Gaussian smearing. A model of springs sketched routes for this step, with its possible partners and the sides from which they meet. PET-MAD and another learned potential followed those, and proposed 2 routes. The meta-GGA r²SCAN took a single point at each one's top, and relaxed the ends of each, with all atoms free in a fixed lattice. It ran a climbing-image nudged elastic band of five inner images on 1 of them. The screened hybrid HSE06 then relaxed that route's ends and band again. The values in the double range-separated hybrid HISS are single points on HSE06's structures. The values in r²SCAN+rVV10 and the GGA RPBE are single points on r²SCAN's structures. The periodic images of each stage's fitted dipole are removed by this study's own model of layered dielectrics. Every functional's start, top and end were solved with a search for lower electronic states. This is one step at one site of one model, and another mechanism can be lower. The energies have no vibrations, tunnelling or temperature.", "known_errors": "Against 10 measured activation energies of H₂'s reaction with dangling bonds and of the H's loss, with zero-point terms, HSE06 was 0.35 eV off on average (16% of their size). That missed our marks, but beat predicting no change between like cases. The others' mean misses were: HISS 0.36 eV (17%), r²SCAN 0.39 eV (18%). At the Si and Ge of a channel, its barriers counted from H₂ in the gas were on average 0.33 eV too low (21%), and its energies to free an H atom 0.48 eV too high (18%). Some of the measured barriers count from H₂ dissolved in the oxide, which could move that first error by 0.1 eV (6%) either way. Those are all in Si, SiGe, SiC or SiO₂, and no other material's, passivant's or step's energy was checked. In 162 cases drawn at random, a wider search from another seed found a top over 0.1 eV lower in r²SCAN for 11, by up to 1.05 eV (65% of its barrier). In 124 cases, VASP's r²SCAN barrier on the same structures differed by 0.01 eV on average (0.9%).", "notes": ["In HSE06 and r²SCAN the program warned that an end may lie above its minimum, which would make the barrier from it too low.", "In HSE06 and r²SCAN the path passes a well of at least 0.71 eV, so it is more than one step, and only one of its tops was climbed.", "In r²SCAN the path dips at least 0.09 eV under its end on that side of the top, so the barrier from that dip is higher."], "conventions": "The reaction energy is the end's less the start's. Each is this route's own local minimum, with the reactants or the products side by side, and their lowest form can lie well under it. Atoms keep their numbers in the clean stack, but for added ones and the site's own H, which follow those, and z runs across the layers. Each near atom is given in one periodic image, so a bond may cross the cell's edge. An IAO charge is an atom's charge in our DFT code's intrinsic atomic orbitals.", "bonds_in_HSE06": {"broken": ["As101–H248", "H249–H250"], "formed": ["As101–H249", "H248–H250"]}, "barrier_eV": {"HSE06": 0.85, "HISS": 1.05, "r²SCAN": 0.72, "r²SCAN+rVV10": 0.71, "RPBE": 0.57}, "reverse_barrier_eV": {"HSE06": 0.85, "HISS": 1.05, "r²SCAN": 0.72, "r²SCAN+rVV10": 0.71, "RPBE": 0.57}, "reaction_energy_eV": {"HSE06": 0.0, "HISS": 0.0, "r²SCAN": 0.0, "r²SCAN+rVV10": 0.0, "RPBE": 0.0}, "eV over the neutral passivated site alone and H₂ in the gas": {"start": {"HSE06": 0.56, "HISS": 0.5, "r²SCAN": 0.52, "r²SCAN+rVV10": 0.43, "RPBE": 0.9}, "top": {"HSE06": 1.41, "HISS": 1.55, "r²SCAN": 1.24, "r²SCAN+rVV10": 1.14, "RPBE": 1.47}, "end": {"HSE06": 0.56, "HISS": 0.5, "r²SCAN": 0.52, "r²SCAN+rVV10": 0.43, "RPBE": 0.9}}, "agreement_of_the_functionals": {"spread_of_the_barrier": "0.48 eV, or 56% of HSE06's barrier", "all_give_the_reaction_energy_one_sign": true}, "paths": {"HSE06": {"distance_along_it_angstrom": [0.0, 1.65, 3.7, 6.76, 7.86, 11.0, 13.89], "uncorrected_energy_eV": [0.0, 0.07, 0.87, 0.03, -0.04, 0.68, 0.0], "lengths_angstrom": {"As101–H248": [1.52, 1.52, 1.88, 3.36, 3.48, 2.72, 2.75], "As101–H249": [3.23, 2.79, 2.64, 3.48, 3.35, 2.12, 1.52], "H248–H250": [1.76, 2.45, 2.0, 2.65, 2.01, 1.3, 0.75], "H249–H250": [0.75, 0.76, 1.04, 1.99, 2.65, 2.11, 2.45]}}, "r²SCAN": {"distance_along_it_angstrom": [0.0, 1.69, 3.69, 6.77, 7.85, 10.93, 13.67], "uncorrected_energy_eV": [0.0, 0.07, 0.74, -0.09, -0.06, 0.62, 0.0], "lengths_angstrom": {"As101–H248": [1.52, 1.52, 1.9, 3.32, 3.42, 2.64, 2.76], "As101–H249": [3.23, 2.79, 2.66, 3.41, 3.29, 1.71, 1.52], "H248–H250": [1.76, 2.44, 2.0, 2.66, 1.99, 0.89, 0.75], "H249–H250": [0.75, 0.75, 1.06, 1.98, 2.66, 2.0, 2.44]}}}, "hydrogen's_vibrations_in_r²SCAN": {"moving_atoms_with_all_others_held": ["H248", "H249", "H250"], "harmonic_modes_per_cm": {"start": [319, 398, 497, 534, 594, 666, 785, 2148, 4231], "top": ["384i", 420, 464, 667, 973, 1077, 1181, 1393, 2005], "end": [304, 397, 496, 533, 593, 663, 786, 2147, 4238]}, "zero_point_energy_to_add_eV": {"barrier": {"H": -0.123, "D": -0.087}, "reverse_barrier": {"H": -0.123, "D": -0.087}, "reaction_energy": {"H": -0.001, "D": -0.001}}}, "rates": {"about": "Estimates as (kT/h) exp(−barrier/kT), with any zero-point term above, and with no entropy or tunnelling. They are for atoms that already lie as at that end, so the supply of a reactant isn't in them. A barrier under 0.15 eV has none, nor has a path with no top between its ends, or an end that is held or that lies over a dip. The isotope ratio is from the harmonic partition functions of the modes above. An error of 0.1 eV is a factor of 18 at 125 °C, and of 6 at 400 °C.", "forward at 125 °C": {"log10_per_second": {"HSE06": 3.7, "HISS": 1.2, "r²SCAN": 5.4, "r²SCAN+rVV10": 5.5, "RPBE": 7.3}, "spread_in_decades": 6.1, "rate_over_that_with_D_for_every_moving_H": 4.2}, "forward at 400 °C": {"log10_per_second": {"HSE06": 7.7, "HISS": 6.2, "r²SCAN": 8.7, "r²SCAN+rVV10": 8.8, "RPBE": 9.8}, "spread_in_decades": 3.6, "rate_over_that_with_D_for_every_moving_H": 2.7}, "reverse at 125 °C": {"log10_per_second": {"HSE06": 3.7, "HISS": 1.2, "r²SCAN": 5.4, "r²SCAN+rVV10": 5.5, "RPBE": 7.3}, "spread_in_decades": 6.1, "rate_over_that_with_D_for_every_moving_H": 4.2}, "reverse at 400 °C": {"log10_per_second": {"HSE06": 7.7, "HISS": 6.2, "r²SCAN": 8.7, "r²SCAN+rVV10": 8.8, "RPBE": 9.8}, "spread_in_decades": 3.6, "rate_over_that_with_D_for_every_moving_H": 2.7}}, "electrons_in_HSE06": {"gap of In₀.₅Ga₀.₅As, eV": 0.52, "start": {"iao_charges": {"H248": 0.0, "H249": 0.02, "H250": 0.03, "As101": -0.12}}, "top": {"iao_charges": {"H248": -0.11, "H249": 0.1, "H250": -0.17, "As101": -0.05}}, "end": {"iao_charges": {"H248": 0.03, "H249": 0.0, "H250": 0.02, "As101": -0.12}}}, "ends_in_HSE06": {"start": [{"atom": "H248", "bonds_angstrom": {"As101": 1.518}}, {"atom": "H249", "bonds_angstrom": {"H250": 0.753}}, {"atom": "H250", "bonds_angstrom": {"H249": 0.753}}, {"atom": "As101", "bonds_angstrom": {"H248": 1.518, "Ga94": 2.441, "Al236": 2.455, "In93": 2.712}, "bond_angles_degrees": [84.3, 91.5, 95.4, 115.8, 117.9, 126.3]}], "end": [{"atom": "H248", "bonds_angstrom": {"H250": 0.753}}, {"atom": "H249", "bonds_angstrom": {"As101": 1.518}}, {"atom": "H250", "bonds_angstrom": {"H248": 0.753}}, {"atom": "As101", "bonds_angstrom": {"H249": 1.518, "Ga94": 2.441, "Al236": 2.454, "In93": 2.712}, "bond_angles_degrees": [84.2, 91.5, 95.4, 115.8, 117.9, 126.3]}]}, "near_atoms_in_HSE06_angstrom": {"start": {"H250": [-0.37, 0.14, -0.54], "H249": [-0.83, -0.45, -0.47], "Al225": [-0.24, 0.1, 1.79], "H248": [-0.03, 1.81, -0.98], "As104": [2.12, -1.12, -0.81], "O145": [-1.65, -0.99, 1.61], "O247": [1.07, 0.95, 1.07], "O220": [-1.45, 1.35, 2.17], "Ga96": [0.27, -1.83, -2.42], "As103": [-1.97, -2.6, -1.17], "Al171": [-1.66, -2.73, 1.25], "Al117": [-2.95, 0.25, 1.95], "Al236": [-1.1, 2.95, 1.48], "As101": [-1.24, 2.72, -0.96], "Al223": [1.84, 2.25, 1.82], "In93": [-2.86, 1.02, -2.31], "As87": [-1.11, -0.3, -3.79], "O116": [0.57, 3.53, 1.83], "As100": [-3.84, -0.93, -0.83], "As86": [1.57, 2.56, -3.53], "Ga94": [0.17, 4.23, -2.25], "O148": [-2.48, 3.97, 2.04], "As98": [-4.0, 4.72, -0.94]}, "top, those over 0.1 Å from the start": {"H250": [0.0, 0.0, 0.0], "H249": [-0.15, 0.97, -0.37], "Al225": [-0.21, -0.05, 1.72], "H248": [-0.27, 1.83, -0.75], "O247": [1.33, 0.88, 2.0], "O220": [-1.38, 1.3, 2.04], "As101": [-1.72, 3.03, -0.91], "Al223": [1.92, 2.47, 1.87], "O116": [0.5, 3.56, 1.73], "Ga94": [0.09, 4.22, -2.18], "O148": [-2.58, 3.9, 2.13], "As98": [-3.9, 4.79, -1.08]}, "end, those over 0.1 Å from the start": {"H250": [-0.83, -0.45, -0.47], "H249": [-0.03, 1.81, -0.98], "H248": [-0.37, 0.14, -0.54]}}, "in_a_second_code_eV": {"about": "r²SCAN single points on the same structures, over the start and uncorrected.", "VASP 6.6.1": {"top": 0.72, "end": 0.0}, "our DFT code": {"top": 0.74, "end": 0.0}}, "run_times": ["r²SCAN relaxation in our DFT code (247 atoms): 162 s on 16 vCPUs (AMD EPYC).", "r²SCAN single point with a search for lower states in our DFT code, 4 runs (247 to 249 atoms): 108 to 785 s each on 32 vCPUs (AMD EPYC, Intel Xeon).", "searches for saddles and their ends with a learned potential, and not DFT (249 atoms): 34 s on one shared H100.", "r²SCAN single point in our DFT code, 2 runs (249 atoms): 91 to 163 s each on 16 vCPUs (AMD EPYC, Intel Xeon).", "r²SCAN relaxation of a reaction's end in our DFT code, 6 runs (249 atoms): 224 to 829 s each on 16 vCPUs (AMD EPYC, Intel Xeon).", "search of the reaction's routes with the learned potential PET-MAD (249 atoms): 900 s on 16 vCPUs (AMD EPYC).", "r²SCAN elastic band in our DFT code (249 atoms): 140 s on one H100.", "HSE06 relaxation in our DFT code (247 atoms): 280 s on 32 vCPUs (AMD EPYC).", "HSE06 single point with a search for lower states in our DFT code (247 atoms): 54 s on one H200.", "HSE06 relaxation of a reaction's end in our DFT code, 2 runs (249 atoms): 336 to 549 s each on 32 vCPUs (AMD EPYC, Intel Xeon).", "HSE06 elastic band in our DFT code (249 atoms): 265 s on one H100.", "HSE06 single point with a search for lower states in our DFT code, 3 runs (249 atoms): 53 to 54 s each on one H100.", "HISS single point with a search for lower states in our DFT code, 3 runs (249 atoms): 67 to 68 s each on one H100.", "HISS single point with a search for lower states in our DFT code (247 atoms): 81 s on one H200.", "RPBE single point with a search for lower states in our DFT code, 4 runs (247 to 249 atoms): 78 to 177 s each on 32 vCPUs (AMD EPYC, Intel Xeon).", "r²SCAN+rVV10 single point with a search for lower states in our DFT code, 4 runs (247 to 249 atoms): 88 to 267 s each on 32 vCPUs (AMD EPYC, AMD EPYC 9755, Intel Xeon).", "r²SCAN displacements of hydrogen in our DFT code, 3 runs (249 atoms): 742 to 1,378 s each on 16 vCPUs (AMD EPYC)."]}